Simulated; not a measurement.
{"formula": "Ga2SbAs", "space_group": "P-4m2", "property": "core-level binding energy in X-ray photoemission", "of": {"line": "Sb 3d5/2"}, "method": {"name": "HSE06 without the valence electrons' spin–orbit coupling, with a core electron taken out of one atom in a supercell of 32 atoms, and the valence electrons relaxed (ΔSCF)", "program": "dft", "known_error": "In our tests without moments, this calculation in HSE06 put 15 measured lines of elements past Ti too low by 0.4 to 2.8 eV, so only differences between one element's crystals should be set against measurements."}, "notes": ["The hole leaves the supercell charged. The DFT code adds 0.16 eV for its periodic images, with the electrons' permittivity of 14.2 to 14.4 that it gives in r²SCAN.", "Counted from the valence band's top, an energy tells as much of that top as of the atom's charge, and a spectrum that is counted from the Fermi level would lie higher.", "If the valence band's top is mainly of the p states of Sb, spin–orbit coupling would raise it, and the energy with it, by tenths of an eV.", "The energies are the calculation's own, with no measured line to set their scale. In the supercell, the DFT code's search for a lower state of the electrons was off. Satellites, vibrations and surfaces are left out.", "The remaining notes are on the crystal's structure and ground state.", "The ground state's two gaps alone don't show whether spin–orbit coupling has inverted the bands.", "With spin–orbit coupling a gap in r²SCAN+rVV10 is usually too narrow, unless the bands are inverted, so it needn't be nearer the real one than the gap without."], "caution": "The crystal's structure or ground state is in some doubt; see the notes after the results.", "values": {"binding_energy_from_the_valence_band_top_eV": 524.85, "counted_from": "the valence band's top"}, "structure": {"cell": {"a": 4.157, "c": 5.88}, "sites": [["Ga", "2g", 0, 0.5, 0.2672], ["Sb", "1a", 0, 0, 0], ["As", "1c", 0.5, 0.5, 0.5]], "relaxed_in": "r²SCAN+rVV10", "starting_structure": "an ordered model of a disordered alloy, made by putting other elements into a structure from the Materials Project or the Crystallography Open Database and relaxing it with the learned potential PET-OMat"}, "ground_state": {"method": "r²SCAN+rVV10", "program": "dft", "energy_above_hull_meV_per_atom": 35, "magnetic_order": "none"}, "notes_on_the_results": {"notes": ["The same calculation in plain r²SCAN gives 527.61 eV. Part of that difference is the core's own, and alike in all of the element's crystals.", "The remaining notes are on the crystal's structure and ground state.", "In r²SCAN+rVV10, a gap as narrow as this crystal's is often half the real one, or less."]}, "run_times": {"this_property": ["HSE06 single point (4 atoms, 64 k-points): 10 s on 16 vCPUs (AMD EPYC).", "r²SCAN DFPT permittivity and Born charges with their ground state (4 atoms, 294 k-points, 2,816-point k-mesh for the density and further k-points of its own for the field's response): 2.5 min on 4 vCPUs (AMD EPYC).", "pydefect, image-charge correction: 2 s on 4 vCPUs (AMD EPYC).", "HSE06 ΔSCF core-level binding energy from a ground state and a spin-polarised core-hole run (32 atoms, 2×2×2 k-mesh): 11 min on 16 vCPUs (AMD EPYC).", "r²SCAN+rVV10 single point (4 atoms, 64 k-points): 4 s on 4 vCPUs (AMD EPYC).", "r²SCAN single point (4 atoms, 64 k-points): 5 s on 4 vCPUs (AMD EPYC).", "r²SCAN ΔSCF core-level binding energy from a ground state and a spin-polarised core-hole run (32 atoms, 2×2×2 k-mesh): 34 s on 16 vCPUs (AMD EPYC).", "Together these used 3.4 vCPU-hours."]}}